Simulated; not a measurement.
{"formula": "NaClO4·2H2O", "space_group": "P-1", "property": "orbital make-up of the electronic states", "method": {"name": "r²SCAN+rVV10, with Löwdin's projections of the states", "program": "our DFT code", "known_error": "In our tests on 61 crystals, our DFT code and VASP agreed within 0.05 eV on a centre and 1 point on a share nine times in ten, but another choice of orbitals often changes a share by 10 to 60% of itself, and typically moves a centre by 0.1 eV, or by 0.3 for an early metal's d and 0.7 for a metal's p."}, "notes": ["Our DFT code projects the states on free atoms' orbitals, made orthogonal by Löwdin's method, and our own script averages over energy, so counts and shares are approximate.", "A shell's centre is the mean energy of the middle 80% of its filled states, over all its element's atoms, and its marks are the means around their 10% and 90% points. Its count includes its share of the bonds, so a formally empty shell has one too.", "What a shell has below the lowest energy that is counted, as in the 2s bands of N, O and F, is left out, so its count can be short.", "Energies are from the valence-band top, and states are counted down to −12 eV. A shell may have gaps between its marks, so its centre is a mean and needn't be a level. Weight in a distant band can pull a mark far out, and the centre too.", "The shares of the highest filled and the lowest empty state are means over any states that are degenerate with them. Those within 0.3 eV can differ, since a flatter band nearby can outweigh that state.", "The remaining notes are on the crystal's structure and ground state.", "The gap in r²SCAN+rVV10 is typically 20 to 30% too narrow, by our tests."], "caution": "Some of these results are doubtful; see the notes after them.", "values": {"filled_shells": {"H 1s": {"electrons_per_atom": 0.3, "centre_eV": -6.01, "lower_mark_eV": -7.4, "upper_mark_eV": -3.3}, "Cl 3p": {"electrons_per_atom": 1.4, "centre_eV": -7.08, "lower_mark_eV": -7.4, "upper_mark_eV": -5.2}, "O 2p": {"electrons_per_atom": 4.8, "centre_eV": -2.61, "lower_mark_eV": -6.9, "upper_mark_eV": -0.2}}, "shares_within_0.3_eV_of_the_valence_band_top_percent": {"O 2p": 99, "the rest": 1}, "shares_within_0.3_eV_of_the_conduction_band_bottom_percent": {"H 1s": 22, "O 2p": 11, "the rest": 67}, "shares_of_the_highest_filled_state_percent": {"O 2p": 99, "the rest": 1}, "shares_of_the_lowest_empty_state_percent": {"H 1s": 21, "O 2p": 9, "the rest": 69}}, "structure": {"cell": {"a": 6.012, "b": 6.895, "c": 7.399, "alpha": 63.9, "beta": 84.4, "gamma": 68.81}, "sites": [["Na", "2i", 0.2067, 0.1092, 0.0121], ["H", "2i", 0.1463, 0.6947, 0.3107], ["H", "2i", 0.2711, 0.6107, 0.1544], ["H", "2i", 0.4523, 0.1743, 0.6405], ["H", "2i", 0.4478, 0.929, 0.7257], ["Cl", "2i", 0.2218, 0.6451, 0.7242], ["O", "2i", 0.0303, 0.8432, 0.7263], ["O", "2i", 0.1612, 0.7465, 0.1664], ["O", "2i", 0.1542, 0.5675, 0.5929], ["O", "2i", 0.2816, 0.4581, 0.9269], ["O", "2i", 0.4335, 0.7068, 0.6528], ["O", "2i", 0.4529, 0.0439, 0.7661]], "relaxed_in": "r²SCAN+rVV10", "starting_structure": "a calculated one from the Materials Project"}, "ground_state": {"method": "r²SCAN+rVV10", "program": "our DFT code", "energy_above_hull_meV_per_atom": 32, "magnetic_order": "none"}, "notes_on_the_results": {"notes": ["The rest of the states lies in shells that aren't named, such as most elements' outer s, or in no orbital, as between the atoms. At the conduction-band bottom it is so large that the named shells are a poor description. Most metals' empty p shells aren't projected on, so their neighbours' counts and shares take in part of that weight."]}, "run_times": {"this_property": ["Our DFT code, r²SCAN+rVV10 single point with density of states (24 atoms, 100 k-points, 900-point k-mesh for the density of states): 53 s on 16 vCPUs (AMD EPYC)."]}}